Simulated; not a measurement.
{"material": "amorphous SiO₂/largely crystalline HfO₂ with an oxide layer of 50% Be and 50% C, at 3.6×10¹⁴ cations/cm²", "family": "thinner and thicker dipole layers between amorphous silica and largely crystalline hafnia", "design": {"dopant": "Be", "codopant": "C", "share": 50, "cations": 4}, "added_cations_1e14_per_cm2": {"Be": 1.81, "C": 1.81}, "method": "Learned potentials made this structure. NEP89 quenched the two films, and PET-MAD relaxed them, and then, with every mass set to 25 u, melted the middle of the stack at 5000 K, held it at 3200 K for 4.5 ps, cooled it to 1400 K in 9 ps and then to 100 K, and relaxed it. r²SCAN at 500 eV (PAW, Γ point, dipole correction) then relaxed it for up to 12 steps, towards 0.12 eV/Å. Atoms tagged 0 stayed where the potentials put them, and those tagged 2 moved as one body. The undoped stacks' and crystalline oxides' values were calculated beforehand in the DFT code, with the same PAW files. A threshold shift is the vacuum step of a blank, which is the same stack with a layer of HfO₂, less this stack's. In trials with C alone, at eight cations a cell, no chain of bonds joined the silica to the hafnia in 12 of 16 cells. The shift of such a cell is that of two separate faces with the oxide between them, and not of a bonded gate stack. About half of the carbon was free CO₂. The blank's layer has as many cations as this one. What HSE06 adds to the blank is taken from a blank with eight. No cell was tested for whether bonds still join the silica to the hafnia.", "check_against_measurements": "At this dose the method failed its check. With La, Al and Y, mean shifts from the blank were 0.165 V off, where predicting no shift gives 0.166, though the three came out in the measured order. From the stack with no layer, which wasn't the check's zero, they were 0.05 V off. The measured values were interpolated or scaled from other doses, and the other elements and quantities are unchecked at this one. No measured shift was compared for Be. No measured shift was compared for C.", "limits": "There is no silicon channel, gate metal or fixed charge, and the layer was put at the interface by hand. The potentials have no explicit long-range electrostatics. PET-MAD's energies favour large dipoles more than r²SCAN's do, so it probably exaggerates differences between layers. The slab's free faces can set its gap. The melt's height is fixed by an assumed volume for each oxide, which the added thickness mostly repeats.", "note": "This is one small glass. Its step scatters from glass to glass by 0.6 to 1.2 V, depending on the layer, so only the mean of many is a prediction. A state's shares are as the DFT code divides it among the atoms, and another division would give other shares.", "zero_of_the_shifts": "The blank only adds HfO₂ to HfO₂, which should shift nothing, yet its vacuum step lies 0.21 ± 0.05 V from that of the stack with no layer, for an unknown cause. So the zero of these shifts is unsure by about that much, and those from the blank were mostly more negative than the measured ones. This layer's mean shift is negative from the blank and positive from the stack with no layer, so the calculation doesn't show which way it moves a threshold.", "threshold_shift_of_all_cells_V": {"mean": -0.078, "standard_error": 0.097, "cells": 120, "mean_from_the_stack_with_no_layer": 0.145}, "r2SCAN": {"vacuum_step_hafnia_less_silica_eV": -1.162, "slab_gap_eV": 4.514, "highest_filled_state_shares": {"O": 0.95, "Si": 0.0, "Hf": 0.04, "Be": 0.0, "C": 0.0}, "lowest_empty_state_shares": {"O": 0.4, "Si": 0.0, "Hf": 0.6, "Be": 0.0, "C": 0.0}, "threshold_shift_V": 0.649, "largest_force_left_eV_per_angstrom": 0.063, "dopants": {"Be": {"effective_coordination_number": 2.84, "oxygen_bond_angstrom": 1.537, "share_of_its_oxygens_on_Si": 1.0, "share_of_its_oxygens_on_Hf": 0.4}, "C": {"effective_coordination_number": 2.46, "oxygen_bond_angstrom": 1.22, "share_of_its_oxygens_on_Si": 0.2, "share_of_its_oxygens_on_Hf": 0.6}}, "Si_O_Si_bridges": 42, "oxygens_on_one_Si": 12, "O_O_bonds": 0}, "structure_from_the_learned_potentials": {"cell_angstrom": [10.5, 10.5, 28.0], "elements": "O O O Si O O Si O O Si Si Si O O Si Si O Si O Si O Si Si Si O O Si O Si O O O Si Si O O Si O O Si O O Si O O O O O O O O O O Si O Si Si O O Si O O O O O O O O Si O O O O Hf Hf O O O O O O O O Hf Hf O O Hf O O O Hf O O O O Hf Hf O O O O Hf O Hf O O O Hf O Hf Hf O O O O O Hf Hf Hf O O O Hf Hf O O Hf O Hf O O O Hf O Hf O O O O Hf O Hf O Be O C Be O O O O O C", "tags": "0110111100111100010000100000110111010111101111010000110011100111100010102121122122212112121111111122221112222122121112211221221112222211211222111111111111", "positions_angstrom": [[9.99, 1.163, 5.454], [7.304, 1.274, 11.065], [1.127, 4.647, 14.848], [6.334, 0.602, 7.244], [10.211, 8.16, 9.405], [7.746, 3.499, 9.865], [8.473, 2.342, 10.65], [0.522, 9.821, 11.116], [8.33, 4.993, 7.946], [7.31, 4.896, 9.211], [0.46, 1.671, 9.254], [4.595, 8.568, 10.014], [8.254, 9.402, 10.631], [1.133, 2.592, 10.415], [10.016, 8.405, 7.835], [2.273, 7.023, 7.064], [2.165, 5.665, 6.166], [0.183, 7.908, 13.386], [5.89, 4.426, 8.53], [10.462, 2.546, 6.243], [2.137, 4.033, 8.235], [7.879, 7.685, 6.021], [4.092, 4.201, 11.838], [8.198, 4.75, 6.33], [9.816, 9.944, 7.334], [5.176, 10.099, 6.692], [4.969, 8.501, 6.914], [7.59, 0.715, 6.225], [4.948, 10.439, 14.455], [7.192, 6.122, 10.272], [8.616, 7.689, 7.458], [4.07, 2.634, 11.742], [0.469, 3.711, 11.373], [9.757, 8.846, 10.787], [2.608, 6.528, 8.589], [9.745, 7.886, 12.072], [9.007, 10.452, 6.009], [3.421, 4.762, 13.225], [3.37, 4.843, 10.519], [7.031, 10.381, 10.23], [1.236, 9.185, 13.632], [3.49, 7.952, 6.469], [6.058, 6.352, 11.465], [2.062, 7.71, 16.312], [9.491, 1.333, 9.876], [5.852, 6.34, 15.273], [8.546, 9.016, 5.257], [9.424, 3.249, 11.644], [6.987, 0.029, 8.609], [0.841, 7.789, 7.113], [8.214, 6.169, 5.487], [1.482, 3.083, 5.882], [4.84, 7.232, 10.861], [5.552, 7.475, 14.16], [6.249, 7.796, 6.176], [5.566, 3.624, 7.131], [2.218, 5.142, 9.457], [6.476, 7.15, 12.827], [1.611, 0.513, 9.192], [2.477, 4.132, 6.65], [10.492, 2.224, 7.826], [5.143, 0.503, 12.994], [5.573, 9.752, 10.584], [3.03, 9.013, 10.093], [5.59, 4.853, 11.821], [5.664, 2.043, 7.444], [4.088, 3.887, 6.503], [4.992, 8.235, 8.503], [1.998, 10.175, 10.541], [6.736, 4.058, 6.083], [0.843, 5.048, 10.463], [9.41, 3.754, 5.9], [3.529, 0.386, 20.729], [8.875, 0.288, 18.626], [2.116, 5.643, 21.214], [2.238, 9.19, 19.03], [4.675, 2.232, 18.41], [8.737, 2.145, 22.694], [8.739, 9.14, 22.695], [2.442, 5.612, 19.1], [1.001, 0.394, 20.929], [6.252, 3.895, 20.929], [0.679, 9.144, 22.741], [2.626, 6.078, 14.367], [10.033, 0.393, 22.321], [0.066, 6.79, 18.428], [2.189, 2.266, 19.044], [2.117, 9.143, 21.214], [2.705, 3.824, 16.905], [8.738, 5.645, 22.696], [7.516, 1.937, 18.981], [8.764, 3.659, 18.45], [4.959, 10.213, 17.958], [7.801, 0.222, 16.88], [3.963, 7.439, 13.851], [2.751, 0.286, 11.884], [6.055, 1.203, 17.388], [6.67, 5.656, 16.964], [8.78, 7.388, 20.737], [3.487, 9.141, 22.687], [8.781, 0.389, 20.738], [0.678, 2.144, 22.742], [1.611, 9.654, 15.727], [9.718, 7.862, 14.666], [1.868, 7.32, 18.307], [6.253, 0.396, 20.929], [3.528, 3.89, 20.731], [1.0, 3.893, 20.926], [4.78, 7.393, 22.316], [2.13, 0.658, 16.939], [7.369, 9.144, 21.222], [2.115, 2.144, 21.214], [7.683, 9.146, 19.204], [5.926, 2.144, 22.742], [1.222, 6.694, 13.23], [7.831, 5.616, 18.901], [10.352, 4.158, 17.466], [4.78, 0.392, 22.314], [10.033, 3.893, 22.32], [1.118, 2.678, 17.12], [5.069, 5.32, 17.978], [1.002, 7.393, 20.928], [6.254, 7.395, 20.931], [3.7, 4.028, 18.568], [4.78, 3.893, 22.315], [5.927, 5.643, 22.743], [10.325, 10.344, 15.56], [8.781, 9.146, 15.895], [1.049, 3.522, 12.91], [7.367, 2.144, 21.221], [3.486, 2.142, 22.684], [3.487, 5.645, 22.686], [0.68, 5.642, 22.741], [10.033, 7.392, 22.32], [7.462, 3.839, 16.936], [8.77, 7.49, 18.643], [3.53, 7.389, 20.729], [10.047, 1.838, 18.279], [7.846, 7.429, 16.843], [8.778, 3.892, 20.738], [7.368, 5.644, 21.223], [5.927, 9.146, 22.742], [3.29, 0.495, 18.622], [9.768, 9.146, 17.706], [2.482, 9.974, 13.186], [7.985, 2.197, 13.918], [8.028, 1.054, 13.937], [4.13, 1.214, 12.132], [5.401, 1.031, 15.547], [0.852, 2.473, 14.892], [3.279, 10.167, 14.533], [8.092, 10.386, 13.965], [5.802, 9.02, 14.705], [0.987, 3.552, 14.245]]}, "structure_after_r2SCAN": {"cell_angstrom": [10.5, 10.5, 28.0], "elements": "O O O Si O O Si O O Si Si Si O O Si Si O Si O Si O Si Si Si O O Si O Si O O O Si Si O O Si O O Si O O Si O O O O O O O O O O Si O Si Si O O Si O O O O O O O O Si O O O O Hf Hf O O O O O O O O Hf Hf O O Hf O O O Hf O O O O Hf Hf O O O O Hf O Hf O O O Hf O Hf Hf O O O O O Hf Hf Hf O O O Hf Hf O O Hf O Hf O O O Hf O Hf O O O O Hf O Hf O Be O C Be O O O O O C", "tags": "0110111100111100010000100000110111010111101111010000110011100111100010102121122122212112121111111122221112222122121112211221221112222211211222111111111111", "positions_angstrom": [[9.99, 1.163, 5.454], [7.335, 1.273, 11.054], [1.197, 4.555, 14.738], [6.334, 0.602, 7.244], [10.232, 8.186, 9.4], [7.766, 3.52, 9.892], [8.502, 2.343, 10.644], [0.544, 9.87, 11.112], [8.33, 4.993, 7.946], [7.31, 4.896, 9.211], [0.477, 1.642, 9.232], [4.61, 8.562, 10.017], [8.28, 9.401, 10.65], [1.178, 2.551, 10.376], [10.016, 8.405, 7.835], [2.273, 7.023, 7.064], [2.165, 5.665, 6.166], [0.368, 7.828, 13.294], [5.89, 4.426, 8.53], [10.462, 2.546, 6.243], [2.137, 4.033, 8.235], [7.879, 7.685, 6.021], [4.186, 4.157, 11.774], [8.198, 4.75, 6.33], [9.816, 9.944, 7.334], [5.176, 10.099, 6.692], [4.969, 8.501, 6.914], [7.59, 0.715, 6.225], [5.091, 10.387, 14.357], [7.22, 6.162, 10.217], [8.616, 7.689, 7.458], [4.235, 2.595, 11.608], [0.529, 3.661, 11.35], [9.795, 8.868, 10.787], [2.608, 6.528, 8.589], [9.858, 7.864, 12.034], [9.007, 10.452, 6.009], [3.52, 4.647, 13.185], [3.428, 4.819, 10.482], [7.054, 10.377, 10.231], [1.423, 9.096, 13.532], [3.49, 7.952, 6.469], [6.109, 6.36, 11.426], [2.265, 7.544, 16.2], [9.504, 1.329, 9.854], [6.057, 6.27, 15.202], [8.546, 9.016, 5.257], [9.481, 3.225, 11.634], [6.987, 0.029, 8.609], [0.841, 7.789, 7.113], [8.214, 6.169, 5.487], [1.482, 3.083, 5.882], [4.861, 7.231, 10.869], [5.682, 7.407, 14.118], [6.249, 7.796, 6.176], [5.566, 3.624, 7.131], [2.249, 5.135, 9.456], [6.593, 7.136, 12.768], [1.624, 0.479, 9.144], [2.477, 4.132, 6.65], [10.492, 2.224, 7.826], [5.235, 0.444, 12.89], [5.594, 9.742, 10.569], [3.042, 8.998, 10.096], [5.662, 4.854, 11.766], [5.664, 2.043, 7.444], [4.088, 3.887, 6.503], [4.992, 8.235, 8.503], [2.026, 10.184, 10.518], [6.736, 4.058, 6.083], [0.893, 5.015, 10.467], [9.41, 3.754, 5.9], [3.739, 0.226, 20.611], [9.064, 0.143, 18.521], [2.326, 5.483, 21.096], [2.47, 9.041, 18.905], [4.873, 2.114, 18.293], [8.947, 1.984, 22.575], [8.949, 8.98, 22.576], [2.626, 5.447, 18.994], [1.211, 0.233, 20.81], [6.462, 3.734, 20.811], [0.889, 8.984, 22.622], [2.722, 5.982, 14.323], [10.243, 0.232, 22.202], [0.294, 6.68, 18.291], [2.398, 2.12, 18.928], [2.327, 8.983, 21.096], [2.865, 3.705, 16.791], [8.948, 5.484, 22.578], [7.706, 1.781, 18.878], [8.943, 3.497, 18.338], [5.196, 10.124, 17.793], [7.996, 0.112, 16.766], [4.097, 7.313, 13.834], [2.816, 0.315, 11.832], [6.274, 1.146, 17.243], [6.869, 5.51, 16.857], [8.99, 7.227, 20.618], [3.697, 8.981, 22.569], [8.991, 0.228, 20.619], [0.888, 1.984, 22.623], [1.778, 9.511, 15.643], [9.963, 7.756, 14.616], [2.104, 7.17, 18.205], [6.463, 0.235, 20.81], [3.737, 3.73, 20.612], [1.209, 3.733, 20.808], [4.99, 7.233, 22.197], [2.329, 0.509, 16.843], [7.579, 8.984, 21.103], [2.325, 1.984, 21.095], [7.895, 8.99, 19.083], [6.136, 1.983, 22.624], [1.392, 6.609, 13.094], [8.034, 5.46, 18.766], [10.507, 3.987, 17.326], [4.99, 0.232, 22.196], [10.243, 3.732, 22.202], [1.307, 2.514, 17.041], [5.253, 5.199, 17.852], [1.212, 7.232, 20.809], [6.464, 7.234, 20.812], [3.889, 3.895, 18.445], [4.99, 3.733, 22.196], [6.137, 5.483, 22.624], [10.511, 10.242, 15.47], [8.964, 9.028, 15.802], [1.168, 3.374, 12.843], [7.577, 1.984, 21.102], [3.695, 1.981, 22.566], [3.697, 5.484, 22.567], [0.89, 5.482, 22.622], [10.242, 7.232, 22.201], [7.59, 3.649, 16.849], [8.986, 7.34, 18.521], [3.739, 7.229, 20.611], [10.248, 1.692, 18.214], [8.062, 7.286, 16.729], [8.988, 3.731, 20.619], [7.578, 5.484, 21.104], [6.137, 8.985, 22.623], [3.524, 0.354, 18.499], [9.965, 9.021, 17.594], [2.618, 9.969, 13.126], [8.169, 2.132, 14.001], [8.207, 0.987, 13.946], [4.234, 1.187, 12.042], [5.598, 0.994, 15.409], [1.054, 2.358, 14.832], [3.43, 10.106, 14.464], [8.26, 10.314, 13.879], [5.925, 8.965, 14.627], [1.12, 3.438, 14.171]]}, "run_times": ["melt and quench of 2 cells with the learned potential PET-MAD, 64 runs (154 atoms): 2,190 to 4,213 s each on 4 vCPUs (AMD EPYC, Intel Xeon).", "r²SCAN relaxation, 121 runs (154 atoms): 111 to 4,008 s each on 16 vCPUs (AMD EPYC, Intel Xeon).", "HSE06 single point, 4 runs (154 atoms): 328 to 388 s each on 16 vCPUs (AMD EPYC)."]}